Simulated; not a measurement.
{"molecule": "WSF", "what": "The cross section and rate for the ionisation of fluorosulfidotungsten by electrons, with its polarisability, in the gas", "formula": "FSW", "about": "Each species is calculated as one molecule in vacuum, in its lowest form found. Molecules are chosen to fill series, and some have never been made.", "series": ["The ions of WSFₙ, in the gas"], "method": {"structure": "The lowest form found of the neutral, a quartet, from starts that the learned potential OrbMol-v2 proposed. It was relaxed in ωB97X-D3(BJ), in PySCF.", "cross_section": "The binary-encounter-Bethe (BEB) model of Kim and Rudd (Phys. Rev. A 50, 3954), a formula with no fitted constant, on the binding and kinetic energies of Hartree–Fock orbitals from PySCF 2.15.1. Those are in def2-TZVP. The level with the largest share (66%) of the orbital that ωB97X-D3(BJ)'s ion lacks is moved to ωB97M-V's vertical ionisation energy, as is any that lies above that, and the others keep Hartree–Fock's energies, which are often too deep. The rates depend strongly on those levels, so they're rougher than the peak. It's the total over all the ions that a collision gives, but leaves out excitation followed by autoionisation. Orbitals of like energies are listed together. Atoms beyond Ne have that basis uncontracted, and SBKJC core potentials, after Huo and Kim (Chem. Phys. Lett. 319, 576). Ionisation from those cores is left out.", "on_G₀W₀'s_levels": "The same sum, on ωB97X-D3(BJ)'s orbitals in that basis, with their binding energies from PySCF's G₀W₀ (density-fitted, by analytic continuation), and with no level moved. Each estimates a band of the photoelectron spectrum, without spin–orbit coupling, though beyond about 20 eV a real band often breaks up into satellites. Levels that DFT puts deeper than 40 eV only keep DFT's energies, and are marked so. A level's make-up is Löwdin's, in the free atoms' orbitals. Each spin has levels of its own, which only roughly stand for the ion's multiplets.", "dipole_and_polarisability": "ωB97M-V without its VV10 term, in PySCF, with all electrons in x2c-TZVPPall and diffuse functions. The polarisability is the electronic part alone, from the dipole in small static fields."}, "checks_against_measurements": ["On 1 measured peak cross section of a transition metal's compound, BEB on Hartree–Fock's levels is off by 0.30 Å² (2.0%), but that is too few to judge. BEB on G₀W₀'s levels is off by 9.7%.", "The rates, and the cross sections away from the peak, aren't checked.", "On 23 measured first photoelectron bands of transition metals' compounds (mostly closed shells), G₀W₀ is off by a mean of 0.25 eV (2.6%) and at most 0.7 eV, which passes the limit of 5% that was set beforehand. Their deeper levels aren't checked.", "On 16 measured polarisabilities (of hydrides, halides, three metallocenes and OsO4), ωB97M-V is off by a mean of 0.31 Å³ (3.6%), which passes the limit of 6% that was set beforehand, as do its trends. It had no case like this one, so this counts as unchecked."], "doubts": ["Some of these results are doubtful; see the notes after them."], "vertical_ionisation_energy_eV": {"ωB97M-V": 9.2, "PBE0-D3(BJ)": 9.26, "r²SCAN-D4": 9.18, "B2GP-PLYP-D3(BJ)": 9.28, "CCSD(T)": 9.18}, "Hartree–Fock_orbitals_[binding_eV,kinetic_eV,electrons]": [[10.0, 25.0, 1, "moved to the ionisation energy"], [10.4, 31.6, 1], [10.7, 25.7, 1], [11.2, 20.2, 1], [11.6, 19.4, 1], [11.8, 42.1, 2], [12.1, 27.3, 1], [12.2, 34.0, 1], [17.5, 78.3, 4], [18.4, 78.9, 2], [23.7, 16.8, 1], [25.4, 15.0, 1], [41.9, 105.9, 2], [51.8, 51.4, 2], [53.8, 49.7, 1], [57.2, 49.2, 3], [93.4, 37.0, 1], [96.7, 36.2, 1], [714.9, 1013.4, 2]], "BEB_cross_section_Å²": {"10 eV": 0.0746, "12 eV": 0.525, "15 eV": 1.98, "20 eV": 4.04, "30 eV": 6.75, "50 eV": 8.72, "70 eV": 9.1, "100 eV": 8.83, "200 eV": 7.06, "500 eV": 4.21, "1000 eV": 2.57}, "its_peak": {"eV": 72, "Å²": 9.1}, "BEB_rate_coefficient_for_Maxwellian_electrons_m³_per_s": {"kT = 2 eV": {"value": 3.1e-16, "with_the_methods'_highest_and_lowest_ionisation_energies": [3.1e-16, 3.2e-16]}, "kT = 3 eV": {"value": 2.4e-15, "with_the_methods'_highest_and_lowest_ionisation_energies": [2.4e-15, 2.4e-15]}, "kT = 5 eV": {"value": 1.5e-14, "with_the_methods'_highest_and_lowest_ionisation_energies": [1.5e-14, 1.5e-14]}, "kT = 10 eV": {"value": 7e-14, "with_the_methods'_highest_and_lowest_ionisation_energies": [7e-14, 7e-14]}}, "on_G₀W₀'s_levels": {"G₀W₀_levels_[binding_eV,kinetic_eV,electrons,make-up]": [[9.3, 30.9, 1, "43% W 5d, 29% W 6s"], [9.4, 43.2, 1, "82% W 5d"], [9.7, 35.6, 1, "69% W 5d, 23% W 6s"], [10.6, 22.5, 2, "78% S 3p"], [10.8, 28.6, 2, "54% S 3p, 40% W 5d"], [11.3, 30.0, 1, "74% S 3p"], [11.4, 33.2, 1, "64% S 3p, 20% W 5d"], [15.3, 77.9, 4, "89% F 2p"], [16.2, 78.7, 2, "82% F 2p"], [20.8, 15.4, 2, "83% S 3s"], [36.0, 107.4, 2, "91% F 2s"], [48.4, 50.9, 2, "100% W 5p", "DFT's"], [50.4, 49.7, 3, "98% W 5p", "DFT's"], [50.9, 49.5, 1, "96% W 5p", "DFT's"], [85.6, 37.2, 2, "99% W 5s", "DFT's"], [673.8, 1012.9, 2, "100% F 1s", "DFT's"]], "BEB_cross_section_Å²": {"10 eV": 0.107, "12 eV": 0.943, "15 eV": 2.58, "20 eV": 4.98, "30 eV": 8.02, "50 eV": 10.1, "70 eV": 10.5, "100 eV": 10.1, "200 eV": 8.0, "500 eV": 4.73, "1000 eV": 2.88}, "its_peak": {"eV": 70, "Å²": 10.5}, "BEB_rate_coefficient_for_Maxwellian_electrons_m³_per_s": {"kT = 2 eV": 4.5e-16, "kT = 3 eV": 3.3e-15, "kT = 5 eV": 1.9e-14, "kT = 10 eV": 8.5e-14}, "agreement": "Its first level, at 9.31 eV, is within 1% of ωB97M-V's vertical ionisation energy without its spin–orbit shift. Its peak is 15% above that on Hartree–Fock's levels, and its rate at kT = 3 eV is 34% above theirs."}, "in_ωB97M-V": {"dipole_moment_D": 1.52, "mean_polarisability_Å³": 9.46}, "atoms_in_ωB97X-D3(BJ)_Å": "W 0.000 0.000 0.000; S -0.727 -1.978 -0.091; F 1.324 1.178 0.658", "notes_on_the_results": {"doubts": ["In the reference determinant of CCSD(T), WSF⁺ at the neutral's structure is a mixture of spins (⟨S²⟩ is 2.19, against 2.00 for a pure triplet), which makes CCSD(T) and B2GP-PLYP-D3(BJ) less sure."]}, "run_times": ["ωB97X-D3(BJ) relaxations of a neutral species, with its vibrations, and its single points in four functionals and with spin–orbit coupling, and its ions at that structure, its Hartree–Fock orbitals and its dipole in small fields, in PySCF (3 atoms): 770 s on 4 vCPUs (Intel Xeon).", "ωB97X-D3(BJ) single points of a neutral and its cation, with the neutral's Hartree–Fock orbitals and G0W0 levels, in PySCF (3 atoms): 25 s on 4 vCPUs (Intel Xeon)."]}